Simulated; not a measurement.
{"formula": "LiBa2B5O10", "space_group": "P2_1/m", "property": "band gap", "method": {"name": "HSE06, without phonons or spin–orbit coupling, but for the values that name the coupling", "program": "dft"}, "notes": ["HSE06's band edges were sought on its k-mesh, at points where the ground state's bands lie at or near their edges, and where its own levels pointed to a narrower gap. So a place that symmetry doesn't fix is usually taken from those bands, and is only rough.", "Coordinates of k are in the reciprocal axes of the conventional cell."], "structure": {"cell": {"a": 4.416, "b": 14.581, "c": 6.719, "beta": 104.31}, "sites": [["Li", "2e", 0.0125, 0.25, 0.0229], ["Ba", "4f", 0.3338, 0.5885, 0.6966], ["B", "2e", 0.2334, 0.25, 0.4974], ["B", "4f", 0.0484, 0.5796, 0.1779], ["B", "4f", 0.44, 0.1637, 0.8239], ["O", "2e", 0.0529, 0.25, 0.3053], ["O", "2e", 0.3775, 0.25, 0.9167], ["O", "4f", 0.1715, 0.5131, 0.3096], ["O", "4f", 0.2201, 0.6454, 0.1052], ["O", "4f", 0.2779, 0.0868, 0.8973], ["O", "4f", 0.3319, 0.1678, 0.5974]], "relaxed_in": "r²SCAN", "starting_structure": "a calculated one from the Materials Project"}, "values": {"band_gap_eV": 6.67, "gap_type": "indirect", "valence_top_at": "near k = (0.41, 0, −0.16)", "conduction_bottom_at": "Γ", "least_direct_gap_eV": 6.96, "least_direct_gap_at": "Γ", "band_gap_with_spin_orbit_eV": 6.67}, "ground_state": {"method": "r²SCAN", "program": "dft", "energy_above_hull_meV_per_atom": 0, "band_gap_eV": 5.52, "magnetic_order": "none"}, "notes_on_the_results": {"notes": ["Spin–orbit coupling doesn't change the gap in r²SCAN on this structure, and so is taken not to change HSE06's."], "on_the_method": {"known_error": "In our tests on 19 crystals other than halides to which it gave over 6 eV, HSE06 missed the measured gap, mostly an edge of absorption, by 0.65 eV on average, and was usually too narrow."}}, "run_times": {"this_property": ["HSE06 single point with band energies (36 atoms, 18 k-points, bands at 7 k-points): 28 s on 16 vCPUs (AMD EPYC).", "r²SCAN+SOC single point with band energies (36 atoms, 24 k-points, with a search for the band edges over many further k-points): 27 s on 16 vCPUs (AMD EPYC).", "Together these used 15 vCPU-minutes.", "Of these, the runs added for a study of the band edges with spin–orbit coupling (methods run: r²SCAN+SOC) used 7.2 vCPU-minutes.", "A calculation may also rest on runs that weren't added for it."]}}